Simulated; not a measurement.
{"formula": "Tl4CeBi3Se8", "space_group": "R-3m", "property": "magnetic ground state among collinear orders", "method": {"name": "r²SCAN+rVV10", "program": "dft", "known_error": "On compounds of Ce, Yb and the actinides in our tests, it told rightly whether a magnet has a net moment or is an antiferromagnet in 29 of 41, and gave moments to 30 of 43 that have no magnetic order. Its competing phases and elements may have used any of our builds. Put on one zero, their energies agreed within 0.13 meV per atom in nine of ten, but about one magnetic run in fifty ended in another state."}, "notes": ["The moments are spins alone, and a site's is that within a sphere whose radius is about 0.4 of its atom's shortest bond.", "The values with spin–orbit coupling rest on a further run, with no atom moved and the spins started along c. All the others leave it out. A small change in Ce's spin doesn't show that the coupling matters little.", "r²SCAN leaves the 4f electron of trivalent Ce at the Fermi level, which can make an insulator a metal. A partly filled 4f shell has several states in r²SCAN, and a calculation can end in one that is up to 0.1 eV per atom above the lowest.", "Beside the open 4f shell of trivalent Ce, Eu or Yb, the gap in r²SCAN+rVV10 usually opens at the 4f levels, and was 4 to 8 times too narrow in our tests on five oxides.", "With spin–orbit coupling a gap in r²SCAN+rVV10 is usually too narrow, so it needn't be nearer the real one than the gap without.", "The moment on Ce is the spin alone, without the orbital moment, which opposes the spin and is usually larger."], "caution": "Some of these results are doubtful; see the notes after them.", "structure": {"cell": {"a": 8.54, "c": 22.703}, "sites": [["Tl", "3a", 0, 0, 0], ["Tl", "9e", 0.5, 0, 0], ["Ce", "3b", 0, 0, 0.5], ["Bi", "9d", 0.5, 0, 0.5], ["Se", "6c", 0, 0, 0.2393], ["Se", "18h", 0.1671, 0.8329, 0.5722]], "relaxed_in": "r²SCAN+rVV10", "starting_structure": "a calculated one from the Alexandria database"}, "values": {"magnetic_order": "antiferromagnetic", "kind_of_order_is_decided_in_this_method": false, "net_moment_μB_per_formula_unit": 0.0, "site_moments_μB": {"Ce": [1.01, -1.01]}, "with_spin_orbit": {"sizes_of_spin_moments_μB": {"Ce": 0.89}}, "without_it_on_the_same_k_points": {"sizes_of_spin_moments_μB": {"Ce": 0.99}}, "list_of_orders": [{"order": "the ground state's order (spins opposed in 2/3 of the Ce–Ce pairs at 8.54 Å and 1/3 at 9.03 Å)", "energy_meV_per_magnetic_atom": -0.3}, {"order": "spins opposed in none of the Ce–Ce pairs at 8.54 Å and all at 9.03 Å", "energy_meV_per_magnetic_atom": -0.2}, {"order": "spins opposed in 2/3 of the Ce–Ce pairs at 8.54 Å and 2/3 at 9.03 Å", "energy_meV_per_magnetic_atom": -0.1}, {"order": "parallel spins", "energy_meV_per_magnetic_atom": 0}]}, "ground_state": {"method": "r²SCAN+rVV10", "program": "dft", "energy_above_hull_meV_per_atom": 2}, "notes_on_the_results": {"notes": ["By their coarse meshes of k-points, the list's energies can be several meV off.", "The magnetic order is undecided, since the lowest states are too close to rank with confidence. One of them has a net moment of 1.0 μB per formula unit, and the values are for another. Spins are opposed in 2/3 of the Ce–Ce pairs at 8.54 Å and in 1/3 at 9.03 Å. The spins form alternating (101) layers, 7.0 Å apart. With its spins parallel, the net moment is 1.00 μB per formula unit, which counts the spin outside the spheres too. The spins lie 8.5 Å or more apart and hardly couple, so they would be paramagnetic at all but the lowest temperatures.", "This is the lowest state found from seven collinear starts. The list's distances and energies, per Ce, are from rougher runs with fewer k-points, on the structure relaxed from parallel spins. With the full k-points, and relaxed only where that promised a gain, this state lies 0.6 meV per Ce below parallel spins. Relaxing this order promised next to no gain, so its structure is the one to which the parallel start relaxed. The list leaves out the state without moments, which lies at +554."]}}